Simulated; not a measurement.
{"formula": "CeIrIn", "space_group": "P-62m", "property": "electron–phonon coupling and superconductivity", "method": {"name": "An attempt at harmonic phonons and their coupling to the electrons by linear response in r²SCAN, without spin–orbit coupling, and then at the isotropic Eliashberg equations, with an assumed μ* of 0.13, the conventional value (arXiv:cond-mat/9604124), which we take at the phonons' root mean square energy", "program": "dft", "known_error": "In our tests on 39 superconductors it gave 0.3 to 5.5 times the measured transition temperature, and typically 1.3 times, on 20 its λ was typically 1.5 times the value inferred from experiment, and a few metals that hardly superconduct, or don't, got transitions of up to 12 K, but no crystal in those tests has f electrons among its bands."}, "notes": ["The remaining notes are on the crystal's structure and ground state.", "r²SCAN leaves the 4f electron of trivalent Ce at the Fermi level, which can make an insulator a metal. A partly filled 4f shell has several states in r²SCAN, and a calculation can end in one that is up to 0.1 eV per atom above the lowest."], "caution": "Some of these results are doubtful; see the notes after them.", "structure": {"cell": {"a": 7.535, "c": 4.002}, "sites": [["Ce", "3f", 0.4129, 0, 0], ["Ir", "1a", 0, 0, 0], ["Ir", "2d", "1/3", "2/3", 0.5], ["In", "3g", 0.7496, 0, 0.5]], "relaxed_in": "r²SCAN", "starting_structure": "a calculated one from the Materials Project"}, "values": {"electron_phonon_coupling_lambda": null, "superconducting_temperature_K": null}, "ground_state": {"method": "r²SCAN", "program": "dft", "energy_above_hull_meV_per_atom": 0, "magnetic_order": "antiferromagnetic", "kind_of_order_is_decided_in_this_method": false}, "notes_on_the_results": {"notes": ["No value is given. The ground state has moments, which a run in PBEsol didn't keep, and this calculation is of the crystal without them.", "The run's numbers follow all the same. They may be far off.", "The DFT code relaxed the crystal again in r²SCAN, where its volume is 0.2% smaller. Linear response gave its harmonic phonons and their coupling to the electrons, on a mesh that stands for a supercell 12 Å wide. The electrons' smearing of 0.4 eV, with which the phonons were calculated, can hide a weak charge-density wave. For the sums over the Fermi surface, the phonons and their coupling were interpolated onto a much denser mesh.", "Coupling: λ = 0.30, with 1.26 states per eV per atom at r²SCAN's Fermi level. The phonons that couple have a logarithmic mean of 8.9 meV and a root mean square of 11.2 meV, so λ⟨ω²⟩ = 38 meV². That product goes inversely as the mass of the atoms that move, so it weighs light atoms most, and compares the strength of scattering only between crystals of like masses. The highest phonon is 23.7 meV.", "Phonons under 9.3 meV give half of λ. By wavevector, the 43% of the zone that couples most strongly gives half. The three lowest of the 27 branches give 32%. By the atoms that move, Ce gives 0.10, Ir gives 0.13 and In gives 0.08.", "Transition: the isotropic Eliashberg equations give none down to 0.1 K with an assumed repulsion of μ* = 0.13, or even 0.10.", "The coupling makes the electrons 1 + λ = 1.30 times as heavy, and with that their heat capacity over the temperature is γ = 11.58 mJ/(mol K²) per formula unit. The bands alone give a plasma energy of E = 2.2 eV and a Fermi speed of v = 0.18 × 10⁶ m/s, in the mean over directions. With no isotropic transition, no gap, penetration depth or coherence length is given.", "With an eighth of the points on the mesh for the Fermi surface, λ comes out 1% higher. The full mesh's density of states is within 3% of the converged one. The phonons' own mesh wasn't refined. At q = (0, 0, 0.5) and q = (0.5, 0, 0.5) in the reciprocal axes of the cell that is given, where a distortion would double the primitive cell, the phonons are merely interpolated, so an instability there could be missed.", "r²SCAN treats the f electrons of Ce as ordinary band electrons, which is wrong where they are nearly localised. Their repulsion, which is left out, makes them heavier, and can break pairs or bind them without phonons, so the real heat capacity and transition may be quite different. Spin–orbit coupling is left out, which may matter with Ce and Ir.", "The remaining notes are on the crystal's structure and ground state.", "The magnetic order is undecided, since the lowest states are too close to rank with confidence. DFT often gives a metal weak moments that the real one lacks, so this one's may not be real.", "Spin–orbit coupling takes the ground state's largest spin moment from 0.45 to 0.26 μB."]}, "run_times": {"this_property": ["r²SCAN single point, 2 runs (9 atoms): 17 s (54 k-points) and 47 s (637 k-points) on 4 vCPUs (Intel Xeon).", "r²SCAN relaxation (9 atoms, 225 k-points, 4 steps): 42 s on 4 vCPUs (Intel Xeon).", "r²SCAN DFPT electron–phonon coupling with its ground state, Boltzmann resistivity and Eliashberg equations (9 atoms, 324 k-points, 12-point q-mesh, 6,144-point fine k- and q-mesh): 23 min on 60 vCPUs (Intel Xeon).", "Together these used 24 vCPU-hours."]}}